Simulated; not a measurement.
{"formula": "Ti2C", "space_group": "Fd-3m", "property": "phonon-limited electrical resistivity", "method": {"name": "Harmonic phonons and their coupling to the electrons by linear response in r²SCAN, without spin–orbit coupling, and then the Boltzmann equation, whose result our own script scales to the converged plasma energy", "program": "our DFT code", "known_error": "In our tests it gave 0.35 to 1.6 times the measured resistivities of 37 compounds, and typically 0.85 times."}, "notes": ["The mesh of phonons stands for a supercell 12 Å wide. The electrons' smearing of 0.4 eV, with which the phonons were calculated, can hide a weak charge-density wave. For the sums over the Fermi surface, the phonons and their coupling were interpolated onto a much denser mesh.", "The wire is a square one along an edge of the cubic cell, whose walls scatter every electron diffusely. Wires in other directions may differ: in our two tests on cubic metals, they gave up to 7% more in NiAl, and about twice as much in ReO₃.", "In our tests on 20 superconductors, λ in r²SCAN was typically 1.5 times the value inferred from experiment."], "values": {"resistivity_300K_microohm_cm": 27, "resistivity_rise_300K_percent_per_K": 0.45, "resistivity_77K_microohm_cm": 1.9, "resistivity_of_8nm_wire_along_best_of_three_axes_300K_microohm_cm": 48, "current_weighted_mean_free_path_300K_nm": 9.5, "drude_lifetime_300K_fs": 24, "electronic_thermal_conductivity_by_wiedemann_franz_300K_W_per_m_K": 27, "plasma_energy_eV": 2.7, "root_mean_square_fermi_speed_1e6_m_per_s": 0.31, "states_of_both_spins_at_fermi_level_per_eV_per_atom": 0.39, "electron_phonon_coupling_lambda": 0.18, "transport_electron_phonon_coupling": 0.22, "phonon_energy_below_which_half_of_the_transport_coupling_lies_meV": 32, "phonon_energy_below_which_half_of_the_resistivity_at_77K_lies_meV": 25}, "structure": {"origin_choice": 2, "cell": {"a": 8.621}, "sites": [["Ti", "32e", 0.2437, 0.2437, 0.2437], ["C", "16c", 0, 0, 0]], "relaxed_in": "r²SCAN", "starting_structure": "a calculated one from the Materials Project"}, "ground_state": {"method": "r²SCAN", "program": "our DFT code", "energy_above_hull_meV_per_atom": 5, "magnetic_order": "none"}, "repeats": [{"of": "the Boltzmann equation for a metal", "report": ["Resistivity: VASP repeated it on the same r²SCAN crystal, by moving atoms in a supercell of 96 atoms, 12.1 Å wide, and worked out the matrix elements between 600 points of the Fermi surface. From those, our own solver of the Boltzmann equation gives 29.0 μΩ cm. By Ziman's formula it rises by 0.444% per K, and falls to 2.1 μΩ cm at 77 K. VASP's bands give a plasma energy of 2.71 eV, and so a lifetime of 22.9 fs. Scaled to that resistivity, our DFT code's mean free path would be 8.89 nm. The wire wasn't repeated. The sample of the Fermi surface leaves its sum uncertain by about 3%. Its bands cross more sharply than its mesh of levels resolves, which in tests put the plasma energy up to 4% high and the resistivity 6% low.", "VASP took the crystal as our DFT code had relaxed it, so that structure is unchecked. The mean free path is our DFT code's own, scaled by the ratio of the two codes' resistivities. VASP's values come from a supercell of 96 atoms, 12.1 Å wide, with phonons that are interpolated plainly. The repeat's resistivity is from our own solver of the Boltzmann equation, on VASP's matrix elements."], "run_times": {"this_calculation": ["Our DFT code, r²SCAN DFPT electron–phonon coupling with its ground state and Boltzmann resistivity (12 atoms, 6×6×6 k-mesh, 2×2×2 q-mesh, 14×14×14 fine k- and q-mesh): 20 min on 16 vCPUs (AMD EPYC)."]}}], "notes_on_the_results": {"notes": ["In μΩ cm, the resistivity is 1207 times the transport coupling, λ_tr, over the square of the plasma energy in eV, times 0.82 for how fully 300 K excites the phonons, and times 0.94 for the rest: the current favours the states that scatter least, and the bands change within kT of the Fermi level. The rise with temperature and the value at 77 K are by Ziman's formula, which at 77 K lay 10 to 80% above the full Boltzmann equation in our tests.", "The mean free path isn't scaled to the converged plasma energy, and its convergence with the mesh for the Fermi surface wasn't checked. With an eighth of the points on the mesh for the Fermi surface, the resistivity comes out 13% lower, and the wire's differs by 3%. That is usually mostly the coarser mesh's own error, and no error bar. The full mesh's density of states is within 3% of the converged one. The phonons' own mesh wasn't refined."]}, "run_times": {"this_property": ["Our DFT code, r²SCAN single point, 2 runs (12 atoms): 5 s (4×4×4 k-mesh) and 10 s (8×8×8 k-mesh) on 4 vCPUs (Intel Xeon).", "Our DFT code, r²SCAN relaxation (12 atoms, 6×6×6 k-mesh, 3 steps): 4 s on 4 vCPUs (AMD EPYC 9R45).", "Our DFT code, r²SCAN DFPT electron–phonon coupling with its ground state, Boltzmann resistivity and Eliashberg equations (12 atoms, 6×6×6 k-mesh, 2×2×2 q-mesh, 14×14×14 fine k- and q-mesh): 27 min on 16 vCPUs (AMD EPYC).", "Together these used 7.3 vCPU-hours."]}}